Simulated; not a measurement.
{"formula": "ZrTaW4", "space_group": "F-43m", "property": "orbital make-up of the electronic states", "method": {"name": "r²SCAN, with Löwdin's projections of the states", "program": "our DFT code", "known_error": "In our tests on 61 crystals, our DFT code and VASP agreed within 0.05 eV on a centre and 1 point on a share nine times in ten, but another choice of orbitals often changes a share by 10 to 60% of itself, and typically moves a centre by 0.1 eV, or by 0.3 for an early metal's d and 0.7 for a metal's p."}, "notes": ["Our DFT code projects the states on free atoms' orbitals, made orthogonal by Löwdin's method, and our own script averages over energy, so counts and shares are approximate.", "A shell's centre is the mean energy of the middle 80% of its filled states, over all its element's atoms, and its marks are the means around their 10% and 90% points. Its count includes its share of the bonds, so a formally empty shell has one too.", "Energies are from the Fermi level, and states are counted down to −17 eV. A shell may have gaps between its marks, so its centre is a mean and needn't be a level. Weight in a distant band can pull a mark far out, and the centre too.", "Densities of states are of both spins, and are converged to about 5%, except beside narrow peaks and in dips. Those at the Fermi level are averaged over about 0.1 eV, so beside a steep edge they take in its tail.", "The rest of the states lies in shells that aren't named, such as most elements' outer s, or in no orbital, as between the atoms. Most metals' empty p shells aren't projected on, so their neighbours' counts and shares take in part of that weight.", "These states are calculated without spin–orbit coupling, which would split Ta 5d and W 5d."], "values": {"filled_shells": {"Zr 4d": {"electrons_per_atom": 3.0, "centre_eV": -2.26, "lower_mark_eV": -4.8, "upper_mark_eV": -0.9}, "Ta 5d": {"electrons_per_atom": 3.8, "centre_eV": -2.2, "lower_mark_eV": -4.5, "upper_mark_eV": -0.9}, "W 5d": {"electrons_per_atom": 5.0, "centre_eV": -2.8, "lower_mark_eV": -4.9, "upper_mark_eV": -1.2}}, "states_at_the_fermi_level_per_eV_per_atom": 0.42, "mean_states_per_eV_per_atom_in_ranges_from_the_fermi_level": {"−1.5 to 0 eV": 0.69, "−0.3 to 0 eV": 0.39, "0 to 0.3 eV": 0.49, "0 to 1.5 eV": 0.88}, "shares_at_the_fermi_level_percent": {"W 5d": 59, "Ta 5d": 14, "Zr 4d": 13, "the rest": 13}, "states_at_the_fermi_level_per_eV_per_atom_of_its_element": {"Zr 4d": 0.34, "Ta 5d": 0.36, "W 5d": 0.37}}, "structure": {"cell": {"a": 7.539}, "sites": [["Zr", "4a", 0, 0, 0], ["Ta", "4c", 0.25, 0.25, 0.25], ["W", "16e", 0.6249, 0.6249, 0.6249]], "relaxed_in": "r²SCAN", "starting_structure": "a calculated one from the Alexandria database"}, "ground_state": {"method": "r²SCAN", "program": "our DFT code", "energy_above_hull_meV_per_atom": 78, "magnetic_order": "none"}, "notes_on_the_results": {"notes": ["Within 1.5 eV of the Fermi level the density of states, per eV and atom and averaged over about 0.1 eV, is highest (1.84) at +0.70 eV. It stays above half of that from +0.53 to +0.88 eV. Within 1.5 eV of the Fermi level it is lowest (0.34) at −0.50 eV."]}, "run_times": {"this_property": ["Our DFT code, r²SCAN single point with density of states (6 atoms, 8×8×8 k-mesh, 15×15×15 k-mesh for the density of states): 26 s on 4 vCPUs (AMD EPYC)."]}}